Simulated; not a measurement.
{"formula": "Rb2NpF8", "space_group": "I4/mmm", "property": "magnetic ground state among collinear orders", "method": {"name": "r²SCAN", "program": "dft", "known_error": "On compounds of Ce, Yb and the actinides in our tests, it told rightly whether a magnet has a net moment or is an antiferromagnet in 29 of 41, and gave moments to 30 of 43 that have no magnetic order."}, "notes": ["The moments are spins alone, and a site's is that within a sphere whose radius is about 0.4 of its atom's shortest bond.", "The values with spin–orbit coupling rest on a further run, with no atom moved and the spins started along c. All the others leave it out. A small change in an actinide's spin doesn't show that the coupling matters little.", "A partly filled 5f shell has several states in r²SCAN, and a calculation can end in one that is up to 0.1 eV per atom above the lowest, with another gap and another ranking of the magnetic orders.", "The moments on neptunium are the spins alone, without the orbital moment, which opposes the spin and is usually as large or larger. The real moments on neptunium, and their order, may be quite different, or they may vanish.", "r²SCAN puts the filled 5f levels of neptunium too high and the empty ones too low, so the real gap may be much wider than r²SCAN's, as it was by 1.5 to 2 eV in our tests of three dioxides.", "With spin–orbit coupling a gap in r²SCAN is usually too narrow, so it needn't be nearer the real one than the gap without."], "caution": "Some of these results are doubtful; see the notes after them.", "values": {"magnetic_order": "ferromagnetic", "kind_of_order_is_decided_in_this_method": false, "net_moment_μB_per_formula_unit": 1.0, "magnetisation_T": 0.048, "site_moments_μB": {"Np": 0.94}, "with_spin_orbit": {"sizes_of_spin_moments_μB": {"Np": 0.84}, "net_spin_moment_μB_per_formula_unit": 0.9}, "without_it_on_the_same_k_points": {"sizes_of_spin_moments_μB": {"Np": 0.94}, "net_spin_moment_μB_per_formula_unit": 1.0}, "list_of_orders": [{"order": "spins opposed in none of the Np–Np pairs at 6.64 Å and all at 7.21 Å", "energy_meV_per_magnetic_atom": -0.1}, {"order": "spins opposed in all of the Np–Np pairs at 6.64 Å and half at 7.21 Å", "energy_meV_per_magnetic_atom": -0.1}, {"order": "parallel spins", "energy_meV_per_magnetic_atom": 0}, {"order": "spins opposed in half of the Np–Np pairs at 6.64 Å and half at 7.21 Å", "energy_meV_per_magnetic_atom": 0.0}]}, "structure": {"cell": {"a": 6.645, "c": 10.937}, "sites": [["Rb", "4d", 0, 0.5, 0.25], ["Np", "2a", 0, 0, 0], ["F", "16m", 0.1839, 0.1839, 0.1116]], "relaxed_in": "r²SCAN", "starting_structure": "a calculated one, made by putting other elements into a structure from the Materials Project or the Crystallography Open Database and relaxing it with the learned potential PET-OMat"}, "ground_state": {"method": "r²SCAN", "program": "dft", "energy_above_hull_meV_per_atom": 0}, "notes_on_the_results": {"notes": ["By their coarse meshes of k-points, the list's energies can be several meV off.", "The lowest orders that were compared lie within 1 meV per magnetic atom of each other, so in this method the crystal would order only below about 10 K, if at all, unless other pairs of spins couple more strongly.", "The magnetic order is undecided, since the lowest states are too close to rank with confidence. One of them has opposed spins and no net moment, and the values are for another.", "This is the lowest state found from five collinear starts. The list's distances and energies, per Np, are from rougher runs with fewer k-points, on the structure relaxed from parallel spins. With the full k-points, and relaxed only where that promised a gain, the best other state lies within 0.1 meV per Np of it. The list leaves out the state without moments, which lies at +678."]}}